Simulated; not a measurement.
{"material": "amorphous SiO₂/largely crystalline HfO₂ with an oxide layer of 75% Ga and 25% Be", "family": "dipole layers between amorphous silica and largely crystalline hafnia", "design": {"dopant": "Be", "codopant": "Ga", "share": 75}, "added_cations_1e14_per_cm2": {"Be": 1.81, "Ga": 5.44}, "method": "Learned potentials made this structure. NEP89 quenched the two films, and PET-MAD relaxed them, and then, with every mass set to 25 u, melted the middle of the stack at 5000 K, held it at 3200 K for 4.5 ps, cooled it to 1400 K in 9 ps and then to 100 K, and relaxed it. r²SCAN at 500 eV (PAW, Γ point, dipole correction) then relaxed it for up to 12 steps, towards 0.12 eV/Å. Atoms tagged 0 stayed where the potentials put them, and those tagged 2 moved as one body. The undoped stacks' and crystalline oxides' values were calculated beforehand in the DFT code, with the same PAW files. A threshold shift is the vacuum step of a blank, which is the same stack with a layer of HfO₂, less this stack's.", "check_against_measurements": "This method missed its check: for six elements, differences between mean shifts were 0.32 V off, where 0.25 was allowed and predicting no change gives 0.44. That supports a large change's direction, and not its size. The other quantities are unchecked. No measured shift was compared for Be. No measured shift was compared for Ga.", "limits": "There is no silicon channel, gate metal or fixed charge, and the layer was put at the interface by hand. The potentials have no explicit long-range electrostatics. PET-MAD's energies favour large dipoles more than r²SCAN's do, so it probably exaggerates differences between layers. The slab's free faces can set its gap. The melt's height is fixed by an assumed volume for each oxide, which the added thickness mostly repeats.", "note": "This is one small glass. Its step scatters from glass to glass by 0.6 to 1.2 V, depending on the layer, so only the mean of many is a prediction. A state's shares are as the DFT code divides it among the atoms, and another division would give other shares.", "zero_of_the_shifts": "The blank only adds HfO₂ to HfO₂, which should shift nothing, yet its vacuum step lies 0.26 ± 0.05 V from that of the stack with no layer, for an unknown cause. So the zero of these shifts is unsure by about that much, and those from the blank were mostly more negative than the measured ones.", "threshold_shift_of_all_cells_V": {"mean": 0.163, "standard_error": 0.08, "cells": 128, "mean_from_the_stack_with_no_layer": 0.428}, "r2SCAN": {"vacuum_step_hafnia_less_silica_eV": -1.987, "slab_gap_eV": 3.972, "highest_filled_state_shares": {"Si": 0.01, "O": 0.95, "Hf": 0.02, "Be": 0.0, "Ga": 0.01}, "lowest_empty_state_shares": {"Si": 0.02, "O": 0.5, "Hf": 0.33, "Be": 0.0, "Ga": 0.15}, "threshold_shift_V": 0.154, "largest_force_left_eV_per_angstrom": 0.171, "dopants": {"Be": {"effective_coordination_number": 3.06, "oxygen_bond_angstrom": 1.589, "share_of_its_oxygens_on_Si": 0.57, "share_of_its_oxygens_on_Hf": 0.57}, "Ga": {"effective_coordination_number": 3.82, "oxygen_bond_angstrom": 1.845, "share_of_its_oxygens_on_Si": 0.47, "share_of_its_oxygens_on_Hf": 0.27}}, "Si_O_Si_bridges": 41, "oxygens_on_one_Si": 14, "O_O_bonds": 0}, "structure_from_the_learned_potentials": {"cell_angstrom": [10.5, 10.5, 29.0], "elements": "Si O O O O Si O Si O O O O O O O O Si O O O O Si Si O Si Si Si Si O O O O O O O O O Si O O O Si Si O O O Si O Si Si Si Si O O Si O O O O O O O Si Si O O Si Si O Si O O Hf O O O Hf O O Hf O Hf Hf Hf O O O Hf Hf Hf O O O O O O O O O O O Hf O Hf Hf O O O Hf Hf O Hf O Hf O O O O O Hf Hf O O O O O Hf O O O O Hf Hf O Hf O O O O O O O Hf Hf Be O Be Ga Ga O O O O O Ga O Ga O Ga O O O Ga", "tags": "1111100110011010000000000111011101111111110010011001101101101011000000012121111111212112121212121221222211211111112122222122211122122111222212221111111111111111111", "positions_angstrom": [[1.503, 9.715, 11.697], [8.332, 5.685, 11.882], [9.438, 7.813, 12.661], [1.752, 8.141, 11.435], [4.22, 0.057, 10.76], [8.188, 0.898, 7.107], [1.486, 5.811, 5.458], [4.23, 10.116, 12.331], [1.213, 5.92, 12.785], [5.612, 6.841, 7.455], [10.018, 4.666, 8.718], [7.73, 2.51, 13.844], [8.491, 3.529, 10.265], [2.063, 1.444, 8.078], [8.85, 9.224, 10.57], [3.98, 1.221, 6.13], [5.26, 0.381, 6.7], [0.76, 6.857, 7.774], [5.217, 0.581, 8.301], [10.128, 4.132, 6.211], [8.543, 2.496, 7.434], [6.962, 6.324, 8.253], [1.515, 7.2, 6.367], [6.756, 0.891, 6.295], [4.861, 9.972, 9.409], [2.02, 6.559, 11.445], [9.822, 2.636, 10.638], [9.312, 2.308, 13.518], [9.312, 0.175, 6.133], [5.258, 0.256, 13.357], [6.74, 5.52, 9.678], [0.673, 3.463, 10.958], [3.102, 7.544, 6.581], [0.089, 10.024, 12.353], [4.736, 8.559, 12.528], [2.646, 10.269, 12.722], [6.266, 9.361, 9.984], [8.378, 6.691, 13.184], [1.621, 10.467, 10.276], [10.232, 1.611, 9.447], [6.473, 3.972, 11.804], [5.488, 5.201, 15.583], [1.259, 4.335, 6.172], [4.125, 8.691, 8.716], [1.519, 5.881, 10.061], [7.865, 5.227, 7.388], [2.407, 1.551, 6.448], [4.685, 9.275, 15.781], [7.548, 4.715, 10.852], [0.943, 5.465, 8.595], [9.067, 4.085, 7.467], [7.756, 9.165, 9.404], [5.909, 2.178, 16.093], [0.387, 9.993, 7.997], [9.145, 9.321, 12.161], [9.923, 3.792, 13.619], [1.448, 0.438, 5.752], [9.383, 1.81, 11.963], [6.496, 4.766, 14.386], [7.754, 7.709, 8.686], [0.842, 7.503, 18.152], [8.077, 10.421, 8.452], [6.559, 3.502, 13.331], [4.745, 2.449, 15.013], [0.643, 8.482, 5.815], [5.111, 9.277, 6.376], [0.287, 9.986, 6.374], [4.492, 8.036, 7.259], [2.027, 2.975, 5.714], [0.948, 0.635, 8.999], [1.867, 4.512, 7.675], [6.935, 7.366, 13.469], [8.38, 9.669, 22.003], [6.199, 4.864, 17.028], [4.5, 9.662, 23.49], [9.745, 9.88, 17.596], [9.654, 0.771, 19.346], [5.973, 6.084, 19.567], [0.524, 9.879, 19.793], [2.243, 6.242, 17.857], [7.934, 9.959, 12.981], [7.454, 6.171, 18.192], [0.546, 0.908, 23.1], [4.758, 8.001, 19.318], [7.265, 0.92, 21.72], [8.831, 6.059, 19.813], [8.496, 4.326, 17.85], [5.797, 0.915, 23.114], [6.421, 9.255, 14.065], [3.138, 6.153, 22.009], [3.566, 9.619, 19.915], [1.691, 9.655, 23.528], [4.867, 6.64, 15.52], [4.5, 6.157, 23.491], [3.375, 6.228, 19.801], [1.692, 6.153, 23.528], [10.17, 1.341, 14.508], [6.945, 6.169, 23.542], [1.695, 2.654, 23.527], [1.635, 0.141, 16.036], [4.55, 4.413, 21.526], [0.548, 7.906, 23.105], [4.546, 0.91, 21.528], [0.547, 4.406, 23.104], [2.153, 2.845, 18.209], [7.987, 1.072, 17.913], [4.503, 2.665, 23.483], [5.786, 2.755, 19.035], [7.114, 2.779, 17.581], [10.018, 8.265, 19.389], [5.842, 9.932, 18.841], [4.572, 0.824, 19.435], [9.141, 6.156, 14.519], [9.796, 4.198, 19.422], [9.793, 0.92, 21.516], [3.473, 4.438, 17.863], [9.797, 7.914, 21.521], [4.55, 7.905, 21.531], [9.75, 9.669, 23.474], [5.796, 4.415, 23.116], [8.383, 6.169, 22.009], [3.373, 2.719, 19.908], [7.268, 7.917, 21.723], [6.946, 2.667, 23.536], [6.942, 9.667, 23.533], [8.408, 9.61, 19.846], [4.684, 4.498, 19.451], [1.681, 5.845, 15.783], [2.019, 0.906, 21.712], [9.751, 6.164, 23.482], [0.42, 2.31, 18.974], [8.381, 2.67, 22.005], [3.136, 9.656, 22.01], [1.082, 4.714, 18.676], [7.543, 9.484, 17.635], [3.641, 7.721, 17.679], [9.794, 4.417, 21.52], [2.023, 7.904, 21.719], [7.268, 4.422, 21.725], [2.019, 4.405, 21.714], [3.42, 1.115, 17.823], [9.753, 2.665, 23.476], [5.799, 7.913, 23.118], [3.136, 2.657, 22.006], [4.545, 7.171, 12.191], [3.489, 1.475, 15.105], [4.8, 7.867, 16.512], [0.385, 6.642, 14.533], [0.294, 9.422, 16.229], [8.617, 7.726, 17.872], [6.138, 7.766, 17.649], [8.597, 2.63, 19.934], [3.577, 6.222, 11.702], [0.723, 8.329, 14.952], [2.362, 4.273, 15.233], [2.074, 3.221, 13.754], [1.429, 1.681, 14.914], [7.412, 9.57, 15.73], [3.471, 10.497, 16.255], [1.581, 2.972, 16.305], [4.234, 4.052, 15.413], [5.168, 2.729, 13.509], [0.88, 4.073, 12.616]]}, "structure_after_r2SCAN": {"cell_angstrom": [10.5, 10.5, 29.0], "elements": "Si O O O O Si O Si O O O O O O O O Si O O O O Si Si O Si Si Si Si O O O O O O O O O Si O O O Si Si O O O Si O Si Si Si Si O O Si O O O O O O O Si Si O O Si Si O Si O O Hf O O O Hf O O Hf O Hf Hf Hf O O O Hf Hf Hf O O O O O O O O O O O Hf O Hf Hf O O O Hf Hf O Hf O Hf O O O O O Hf Hf O O O O O Hf O O O O Hf Hf O Hf O O O O O O O Hf Hf Be O Be Ga Ga O O O O O Ga O Ga O Ga O O O Ga", "tags": "1111100110011010000000000111011101111111110010011001101101101011000000012121111111212112121212121221222211211111112122222122211122122111222212221111111111111111111", "positions_angstrom": [[1.303, 9.547, 11.691], [7.992, 5.341, 11.829], [8.978, 7.561, 12.491], [1.605, 7.992, 11.431], [4.148, 0.038, 10.75], [8.188, 0.898, 7.107], [1.486, 5.811, 5.458], [4.005, 10.046, 12.297], [0.986, 5.748, 12.755], [5.612, 6.841, 7.455], [10.018, 4.666, 8.718], [7.264, 2.323, 13.494], [8.276, 3.386, 10.059], [2.063, 1.444, 8.078], [8.838, 9.226, 10.534], [3.98, 1.221, 6.13], [5.26, 0.381, 6.7], [0.76, 6.857, 7.774], [5.217, 0.581, 8.301], [10.128, 4.132, 6.211], [8.543, 2.496, 7.434], [6.962, 6.324, 8.253], [1.515, 7.2, 6.367], [6.756, 0.891, 6.295], [4.861, 9.972, 9.409], [1.992, 6.424, 11.523], [9.617, 2.53, 10.5], [8.876, 2.181, 13.323], [9.312, 0.175, 6.133], [4.952, 0.16, 13.466], [6.589, 5.476, 9.592], [0.406, 3.406, 10.88], [3.102, 7.544, 6.581], [-0.09, 9.746, 12.461], [4.55, 8.522, 12.451], [2.438, 10.162, 12.685], [6.26, 9.378, 10.0], [7.921, 6.437, 13.013], [1.443, 10.406, 10.331], [10.176, 1.574, 9.33], [6.077, 3.702, 11.459], [4.976, 4.843, 15.318], [1.259, 4.335, 6.172], [4.125, 8.691, 8.716], [1.58, 5.778, 10.073], [7.865, 5.227, 7.388], [2.407, 1.551, 6.448], [4.151, 8.94, 15.74], [7.26, 4.484, 10.681], [0.943, 5.465, 8.595], [9.067, 4.085, 7.467], [7.735, 9.17, 9.382], [5.474, 1.778, 15.76], [0.387, 9.993, 7.997], [8.948, 9.132, 12.133], [9.511, 3.657, 13.482], [1.448, 0.438, 5.752], [9.136, 1.658, 11.789], [5.96, 4.523, 14.06], [7.754, 7.709, 8.686], [0.247, 7.056, 18.074], [8.077, 10.421, 8.452], [6.048, 3.268, 13.003], [4.303, 2.001, 14.663], [0.643, 8.482, 5.815], [5.111, 9.277, 6.376], [0.287, 9.986, 6.374], [4.492, 8.036, 7.259], [2.027, 2.975, 5.714], [0.948, 0.635, 8.999], [1.867, 4.512, 7.675], [6.381, 7.074, 13.098], [7.717, 9.2, 21.867], [5.725, 4.476, 16.73], [3.836, 9.193, 23.353], [9.157, 9.466, 17.49], [9.018, 0.333, 19.209], [5.337, 5.589, 19.382], [-0.118, 9.431, 19.703], [1.626, 5.789, 17.738], [7.692, 9.757, 12.918], [6.846, 5.72, 18.033], [-0.118, 0.439, 22.964], [4.122, 7.545, 19.163], [6.602, 0.451, 21.584], [8.174, 5.579, 19.688], [7.9, 3.859, 17.716], [5.134, 0.446, 22.977], [6.142, 9.071, 13.897], [2.474, 5.684, 21.873], [2.918, 9.156, 19.767], [1.027, 9.186, 23.391], [4.359, 6.292, 15.309], [3.836, 5.688, 23.355], [2.733, 5.766, 19.671], [1.029, 5.684, 23.392], [9.593, 1.184, 14.38], [6.282, 5.7, 23.405], [1.032, 2.185, 23.391], [1.051, -0.18, 15.842], [3.886, 3.944, 21.39], [-0.116, 7.437, 22.968], [3.882, 0.441, 21.392], [-0.116, 3.937, 22.967], [1.526, 2.405, 18.06], [7.333, 0.627, 17.767], [3.839, 2.196, 23.346], [5.149, 2.336, 18.791], [6.512, 2.349, 17.36], [9.403, 7.814, 19.276], [5.205, 9.485, 18.741], [3.918, 0.359, 19.293], [8.612, 5.99, 14.407], [9.168, 3.729, 19.286], [9.129, 0.451, 21.38], [2.876, 3.992, 17.699], [9.134, 7.445, 21.384], [3.887, 7.436, 21.395], [9.087, 9.2, 23.338], [5.133, 3.946, 22.979], [7.72, 5.7, 21.873], [2.734, 2.263, 19.773], [6.604, 7.448, 21.587], [6.282, 2.198, 23.399], [6.279, 9.198, 23.396], [7.765, 9.154, 19.696], [4.04, 4.025, 19.32], [1.144, 5.423, 15.684], [1.356, 0.436, 21.576], [9.088, 5.694, 23.346], [-0.234, 1.851, 18.764], [7.718, 2.201, 21.868], [2.472, 9.187, 21.874], [0.475, 4.253, 18.582], [6.923, 9.03, 17.551], [3.057, 7.232, 17.514], [9.131, 3.948, 21.384], [1.36, 7.435, 21.583], [6.604, 3.953, 21.589], [1.356, 3.936, 21.578], [2.803, 0.701, 17.677], [9.09, 2.196, 23.34], [5.135, 7.444, 22.982], [2.472, 2.188, 21.869], [4.707, 7.006, 12.43], [2.976, 1.147, 14.938], [4.219, 7.478, 16.344], [-0.067, 6.289, 14.42], [-0.249, 9.07, 16.144], [8.018, 7.282, 17.761], [5.538, 7.343, 17.539], [7.967, 2.166, 19.812], [3.523, 6.174, 11.96], [0.227, 7.963, 14.904], [1.942, 3.878, 15.161], [1.601, 2.891, 13.642], [0.877, 1.371, 14.739], [6.984, 9.045, 15.622], [2.897, 10.155, 16.063], [1.03, 2.61, 16.164], [3.791, 3.642, 15.193], [4.639, 2.512, 13.17], [0.541, 3.93, 12.55]]}, "run_times": ["melt and quench of 2 cells with the learned potential PET-MAD, 64 runs (163 atoms): 2,956 to 6,486 s each on 4 vCPUs (AMD EPYC).", "r²SCAN relaxation, 128 runs (163 atoms): 114 to 1,093 s each on 16 vCPUs (AMD EPYC, Intel Xeon).", "HSE06 single point, 4 runs (163 atoms): 380 to 1,127 s each on 16 vCPUs (AMD EPYC, Intel Xeon)."]}